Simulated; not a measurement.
{"formula": "RhBO3", "space_group": "R-3c", "property": "electronic permittivity and Born charges", "method": {"name": "HSE06 perturbation theory, with the ions held, on the structure from r²SCAN", "program": "dft", "known_error": "In our tests of HSE06 on 19 crystals without moments, the electronic permittivity was typically 2% from the measured one, and at worst 35% too low."}, "notes": ["The indices and the reflectance, at normal incidence, hold well below the gap and above the vibrations, and the polarisability is by Clausius and Mossotti's relation. A single permittivity is a mean over directions, and the single index and the reflectance follow from the mean electronic permittivity. The principal indices are listed lowest first, and the birefringence is their spread.", "Tensors have x along a and y in the plane of a and b, and a Born tensor is that of the atom at its site's listed position, with a row for each direction of the field.", "The structure's stability wasn't tested in HSE06.", "The remaining notes are on the crystal's structure and ground state.", "In our tests on compounds of Rh, Ir, Pd, Pt or Au with oxygen or a halogen, the gap in r²SCAN was typically 30 to 50% narrower than HSE06's, which may itself be too wide."], "values": {"electronic_permittivity": 5.3, "refractive_index": 2.3, "principal_refractive_indices": [2.235, 2.336, 2.336], "birefringence": 0.1, "reflectance_below_the_gap": 0.156, "electronic_polarisability_Å3_per_formula_unit": 6.34, "electronic_permittivity_tensor": [[5.46, 0, 0], [0, 5.46, 0], [0, 0, 5.0]], "born_charges_e": [{"site": "Rh", "mean": 2.69, "tensor": [[2.5, -0.33, 0], [0.33, 2.5, 0], [0, 0, 3.06]]}, {"site": "B", "mean": 2.33, "tensor": [[3.1, 0, 0], [0, 3.1, 0], [0, 0, 0.78]]}, {"site": "O", "mean": -1.67, "tensor": [[-2.23, 0, 0], [0, -1.5, -0.8], [0, -0.63, -1.28]]}]}, "structure": {"cell": {"a": 4.651, "c": 14.433}, "sites": [["Rh", "6b", 0, 0, 0], ["B", "6a", 0, 0, 0.25], ["O", "18e", 0.295, 0, 0.25]], "relaxed_in": "r²SCAN", "starting_structure": "a calculated one from the Materials Cloud three-dimensional crystals database, as copied in the data set Massive Atomic Diversity"}, "ground_state": {"method": "r²SCAN", "program": "dft", "energy_above_hull_meV_per_atom": 0, "magnetic_order": "none"}, "run_times": {"this_property": ["HSE06 single point (10 atoms, 4×4×4 k-mesh): 12 s on 16 vCPUs (AMD EPYC).", "HSE06 DFPT permittivity and Born charges with their ground state (10 atoms, 4×4×4 k-mesh, 4×4×4 k-mesh for the field's response in a reduced basis, 3×3×3 k-mesh for the exact exchange in that response): 3.3 min on 16 vCPUs (AMD EPYC).", "Together these used 55 vCPU-minutes."]}}